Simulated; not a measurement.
{"defect": "interstitial O", "stack": "monoclinic HfO₂(010) between Mo(110) electrodes", "series": ["Interstitial O, in a stack of monoclinic HfO₂(010) between Mo(110) electrodes, by its depth"], "model": "The clean cell has 243 atoms and an area of 107 Å², with sides of 10.6 and 10.2 Å. It repeats the electrode and the oxide with no vacuum, so it's a shorted capacitor with two interfaces, whose outer planes of metal are 21.0 Å apart. The electrode is 5 atomic planes of bcc Mo(110). It's strained by +2.5% and −1.0% in the plane, to fit the oxide, which has r²SCAN's lattice. The oxide has its exact formula, with no further oxygen for the electrode. From interface 1 to 2, its planes of 8 cations have 8, 16, 16, 16, 16, 16, 16 and 8 O atoms before, between and after them. The learned potential PET-MAD annealed its faces from 2200 K, with springs that kept the electrode whole and the layers from mixing. r²SCAN took the lowest of 3 such stacks, tried 14 local disturbances on it (none of the last round lowered it by over 0.06 eV), and relaxed its atoms and period. It is one model, and a real interface has many structures.", "method": "Plane-wave PAW DFT, with waves that fade out about a cutoff of 510 eV and end at 561, a shifted 2×2×1 k-mesh and 0.2 eV of Gaussian smearing, extrapolated to none. The meta-GGA r²SCAN and the screened hybrid HSE06 each relaxed all the atoms, and the meta-GGA LAK is a single point on r²SCAN's structures. Each functional's last run had a search for lower electronic states, and a free spin unless a note says otherwise. A hybrid gives the oxide the widest gap of these, and is the least suited to the metal. The learned potential PET-MAD relaxed 27 starts at this site. r²SCAN relaxed 1 of the resulting forms, and then the lowest with its ions moved as for a higher and a lower charge. HSE06 began from r²SCAN's lowest, from any near rival of another charge, and with those moves if a level lay near the Fermi level. Before r²SCAN's lowest form was chosen, another learned potential relaxed 64 distortions of the best so far, which gave no new form to try. The lattice is the clean stack's. Every formation energy includes r²SCAN's step to a 4×4×1 mesh, which is −0.00 eV. The oxide's band edges are its bulk's in the same functional, lined up by the potential at its inner atoms. The cell is neutral, so any charge on the defect comes from the electrodes, whose Fermi level sets it. Every value is for this cell's 9.4 × 10¹³ defects per cm², with no correction to a lone defect. Inside the oxide that density favours smaller charges, lowers a positive defect's levels and raises a negative one's. No value has vibrations or temperature.", "known_errors": "Against 10 measured barriers for electrons, in stacks with stoichiometric interfaces, HSE06 was 1.34 eV off on average (42% of their size), mostly too low. That failed our check, as it did no better between like cases than predicting no change. Against 8 measured barriers for electrons, in stacks with oxidised interfaces, HSE06 was 0.80 eV off on average (25% of their size), mostly too low. That failed our check, as it did no better between like cases than predicting no change. A defect's shift of the barrier had the measured sign in 9 of 9 cases in HSE06, as a median over sites, though 7 of those medians were under 0.1 eV. No formation energy or size of a shift was checked. Where this model's barriers differ from a real gate's, a defect inside the oxide can take another charge there, and its energy differs by about its charge times that. In r²SCAN, doubling the cell's area (at one k-point) lowered the formation energies of charged defects inside the oxide by 0.07 to 0.21 eV in HfO₂ (four cases, averaging 3.5% of their mean size) and by 0.4 to 0.5 eV in SiO₂ (three, 23%). It moved two in amorphous Al₂O₃ by −0.1 and +0.7 eV, the second of which had rebuilt the small cell's glass, and two at an interface by up to 0.06 eV. A harder search, from other random starts, agreed within 0.02 eV in 22 of 23 sampled cases, and lowered one O vacancy in a glass by 1.4 eV (23%). Both used only PET-MAD. Further starts from another learned potential lowered 5 of 50 cases by over 0.1 eV, by a median of 0.4 eV (19%) and up to 4.8, and the method says whether this case had those. No search annealed, so a lower form can still be missed, above all in a glass.", "notes": ["Only places within 3 to 4 Å of one void were tried."], "conventions": "A formation energy exchanges atoms with O₂ molecules. Edges and peaks count from the Fermi level, and the near atoms' places from the defect, with z rising through the oxide from interface 1 to 2. The barrier runs from the Fermi level to the oxide's conduction edge, and HSE06's is for its own relaxed stack. The bands' shift fades towards a far electrode because the two are shorted. A peak is one in the density of Kohn–Sham states on the oxide's atoms near the defect, between −5 and +2.8 eV, and isn't a charge transition level. An orbital of both spins that lay wholly on those atoms would count as two states. The defect's charge state counts from the clean site, and is inferred from the count of electrons, the spin and the electrode's gain of Bader electrons, where those agree. Other charge states are given if they were found within 0.7 eV in r²SCAN, or 0.35 in HSE06. The electrode's gain is a tenth to four fifths of the charge, since the oxide's polarisation offsets part of it, and its outer layer can take part.", "formation_energy_eV": {"HSE06": -4.11, "LAK": -3.96, "r²SCAN": -4.3}, "electron_barrier_of_the_clean_interface_eV": {"HSE06": 1.46, "LAK": 1.26, "r²SCAN": 1.12}, "agreement_of_the_functionals": {"formation_energy": "the same sign in all, with a spread of 0.34 eV, or 8% of its mean size"}, "relaxed_structure": {"HSE06": {"bonds_angstrom": {"O244": {"Hf133": 2.06, "Hf109": 2.06, "Hf112": 2.12}}, "new_bonds_between_host_atoms_angstrom": {"Mo69–O96": 1.98, "Hf85–O117": 2.18, "Hf90–O117": 2.28, "Hf111–O117": 2.09}, "broken_bonds_angstrom": {"Hf87–O103": 2.93, "O96–Hf111": 3.91, "O96–Hf112": 4.01, "Hf109–O117": 3.85, "O117–Hf133": 3.85}, "largest_move_of_a_host_atom_angstrom": {"within 5 Å": 2.74, "beyond": 0.31}, "near_atoms_angstrom": {"O244": [0.0, 0.0, 0.0], "Hf133": [-0.89, 1.06, 1.52], "Hf109": [0.06, -1.76, -1.08], "Hf112": [1.71, 1.06, -0.65], "O126": [0.5, 2.45, 0.54], "O104": [1.82, -0.7, -1.71], "O129": [-2.65, 0.02, 0.85], "O128": [2.64, 0.04, 0.89], "O141": [-0.87, -0.69, 2.6], "O117": [0.29, 1.97, -2.02], "O93": [-0.78, -0.67, -2.66], "O121": [-1.23, -2.6, 0.42], "O124": [1.41, -2.58, 0.49], "O123": [-2.15, 2.44, 0.4], "O144": [0.4, 1.92, 3.02], "Hf111": [-0.88, 3.37, -1.01], "Hf137": [-2.61, -1.73, 1.93]}}, "r²SCAN": {"bonds_angstrom": {"O244": {"Hf109": 2.06, "Hf133": 2.06, "Hf112": 2.12}}, "new_bonds_between_host_atoms_angstrom": {"Mo69–O96": 1.99, "Hf85–O117": 2.17, "Hf90–O117": 2.3, "Hf111–O117": 2.08}, "broken_bonds_angstrom": {"O96–Hf111": 3.88, "O96–Hf112": 4.0, "Hf109–O117": 3.83, "O117–Hf133": 3.82}, "largest_move_of_a_host_atom_angstrom": {"within 5 Å": 2.72, "beyond": 0.17}}}, "electrons": {"HSE06": {"oxide_edges_nearest_the_defect_in_the_clean_stack_eV": {"valence": -4.21, "conduction": 1.47}, "those_edges_as_the_layer_of_defects_shifts_them_eV": {"valence": -4.2, "conduction": 1.49}, "peaks_that_it_adds_in_that_gap": "none found", "bader_electrons_gained_by_the_electrode": -0.81, "bader_charges": {"O244": -1.36, "Hf133": 2.77, "Hf109": 2.78, "Hf112": 2.77}, "their_changes_from_the_clean_stack": {"Hf133": 0.0, "Hf109": 0.01, "Hf112": 0.01}, "spin_on_the_near_atoms_muB": 0.0, "shift_of_the_oxide's_bands_eV_by_distance_from_that_interface": {"4 Å": 0.0, "8 Å": 0.02, "11 Å": 0.02, "14 Å": 0.02, "17 Å": 0.02}}, "LAK": {"oxide_edges_nearest_the_defect_in_the_clean_stack_eV": {"valence": -3.54, "conduction": 1.27}, "those_edges_as_the_layer_of_defects_shifts_them_eV": {"valence": -3.53, "conduction": 1.28}, "peaks_that_it_adds_in_that_gap": "none found", "bader_electrons_gained_by_the_electrode": -0.81, "bader_charges": {"O244": -1.36, "Hf109": 2.78, "Hf133": 2.78, "Hf112": 2.78}, "their_changes_from_the_clean_stack": {"Hf109": 0.0, "Hf133": 0.0, "Hf112": 0.01}, "spin_on_the_near_atoms_muB": 0.0, "shift_of_the_oxide's_bands_eV_by_distance_from_that_interface": {"4 Å": -0.01, "8 Å": 0.01, "11 Å": 0.01, "14 Å": 0.01, "17 Å": 0.01}}, "r²SCAN": {"oxide_edges_nearest_the_defect_in_the_clean_stack_eV": {"valence": -3.46, "conduction": 1.12}, "those_edges_as_the_layer_of_defects_shifts_them_eV": {"valence": -3.45, "conduction": 1.13}, "peaks_that_it_adds_in_that_gap": "none found", "bader_electrons_gained_by_the_electrode": -0.76, "bader_charges": {"O244": -1.34, "Hf109": 2.73, "Hf133": 2.73, "Hf112": 2.73}, "their_changes_from_the_clean_stack": {"Hf109": 0.0, "Hf133": 0.0, "Hf112": 0.01}, "spin_on_the_near_atoms_muB": 0.0, "shift_of_the_oxide's_bands_eV_by_distance_from_that_interface": {"4 Å": -0.01, "8 Å": 0.01, "11 Å": 0.01, "14 Å": 0.01, "17 Å": 0.01}}}, "run_times": ["search of the defect's forms with the learned potential PET-MAD (244 atoms): 229 s on 16 vCPUs (Intel Xeon).", "relaxation with r²SCAN (243 atoms): 127 s on 16 vCPUs (AMD EPYC).", "single point with r²SCAN, 4 runs (243 to 244 atoms): 264 to 1,259 s each on 32 vCPUs (AMD EPYC, Intel Xeon).", "relaxation with r²SCAN, 3 runs (244 atoms): 560 to 1,678 s each on 32 vCPUs (AMD EPYC 9755, Intel Xeon).", "relaxations with a learned potential, and not DFT (244 atoms): 11 s on one shared H100.", "single point with HSE06, 2 runs (243 atoms): 216 to 222 s each on one H200.", "relaxation with HSE06, 2 runs (243 atoms): 32 to 44 s each on one H100.", "relaxation with HSE06 (244 atoms): 3,941 s on 60 vCPUs (Intel Xeon).", "run in the DFT code that needed a larger machine (244 atoms): 3,810 s on 60 vCPUs (AMD EPYC).", "single point with HSE06 (244 atoms): 286 s on one H100.", "single point with LAK, 2 runs (243 to 244 atoms): 887 to 2,592 s each on 32 vCPUs (AMD EPYC, AMD EPYC 9755)."]}